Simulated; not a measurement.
{"formula": "BiO2", "space_group": "P4_2/mnm", "property": "plasma frequency and Fermi velocity", "method": {"name": "r²SCAN", "program": "The DFT code and BoltzTraP2 26.3.1", "known_error": "In our tests on 28 metals, its plasma frequencies missed the measured ones by 13% in the median and were mostly too high, most of all in the magnets Fe and FeSn, at 1.7 and 2.6 times the measured."}, "notes": ["BoltzTraP2 interpolated the bands from 210 irreducible k-points. The sums over the Fermi surface are at 300 K, without spin–orbit coupling. The plasma frequency is Drude's, unscreened. All electrons are taken to have one mean free path λ, which isn't calculated. Correlations that make electrons heavier are left out."], "caution": "The crystal's structure or ground state is in some doubt; see the notes after the results.", "values": {"plasma_frequency_eV": 3.65, "rms_fermi_velocity_1e5_m_per_s": 4.72, "resistivity_times_mean_free_path_1e-16_ohm_m2": 17.9, "lowest_plasma_frequency_eV": 3.61, "highest_plasma_frequency_eV": 3.67, "resistivity_times_mean_free_path_along_best_axis_1e-16_ohm_m2": 17.2, "resistivity_times_mean_free_path_along_worst_axis_1e-16_ohm_m2": 19.7}, "structure": {"cell": {"a": 5.105, "c": 3.53}, "sites": [["Bi", "2a", 0, 0, 0], ["O", "4f", 0.3072, 0.3072, 0]], "relaxed_in": "r²SCAN", "starting_structure": "a calculated one from the Materials Project"}, "ground_state": {"method": "r²SCAN", "program": "dft", "energy_above_hull_meV_per_atom": 96, "magnetic_order": "none"}, "notes_on_the_results": {"notes": ["The plasma frequency is 3.67 eV in the ab plane and 3.61 along c, with a root mean square of 3.65. On their own k-mesh, these sums have 0.35 states per eV and atom at the Fermi level.", "The resistivity times λ is 17.2 × 10⁻¹⁶ Ω m² in the ab plane and 19.7 along c, with a harmonic mean of 17.9.", "The remaining notes are on the crystal's structure and ground state.", "The crystal's relaxation began in space group Imma with 12 atoms in the primitive cell, and ended within 0.03 Å of the higher symmetry of space group P4_2/mnm.", "The crystal lies 96 meV per atom above another structure of this formula, a measured one (COD 9009765) in space group C2/c.", "By the formula's charges, its Bi has a partly filled s shell, so in the real crystal those ions may split into two valences and open a gap. In our tests BaBiO₃, SrBiO₃ and BiO₂ were metals with one Bi site, but had gaps in lower forms with two."]}, "run_times": {"this_property": ["r²SCAN single point with band energies, 3 runs (6 atoms, 448 k-points): from 10 s (bands at 90 k-points) to 18 s (bands at 320 k-points) on 4 vCPUs (AMD EPYC), summing to 41 s.", "BoltzTraP2, band interpolation and Boltzmann transport, 2 runs (6 atoms, 2 bands): 4 s (90 irreducible k-points) and 4 s (210 irreducible k-points) on 4 vCPUs (AMD EPYC).", "Together these used 3.3 vCPU-minutes."]}}